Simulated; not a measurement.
{"formula": "CuMnF6", "space_group": "R-3", "property": "magnetic ground state among collinear orders", "method": {"name": "r²SCAN+U (U = 1.7 eV on Mn)", "program": "dft", "known_error": "On oxides and halides with a U in our tests, it told rightly whether a magnet has a net moment or is an antiferromagnet in 158 of 184, missed measured ordered moments by 0.3 μB on average, and gave an order to 10 of 11 that really have none. Its competing phases and elements may have used one too. Put on one zero, their energies agreed within 0.13 meV per atom in nine of ten, but about one magnetic run in fifty ended in another state."}, "notes": ["The moments are spins alone, and a site's is that within a sphere whose radius is about 0.4 of its atom's shortest bond."], "caution": "Some of these results are doubtful; see the notes after them.", "values": {"magnetic_order": "antiferromagnetic", "kind_of_order_is_decided_in_this_method": false, "net_moment_μB_per_formula_unit": 0.0, "site_moments_μB": {"Cu": [0.82, -0.82], "Mn": [2.56, -2.56], "F": [0.05, -0.05, 0.0]}, "list_of_orders_from_another_structure_or_filling": [{"order": "Cu opposed to Mn (spins opposed in all of the Cu–Mn pairs at 3.59 Å and none of the Cu–Cu pairs at 4.92 Å)", "energy_meV_per_magnetic_atom": -48}, {"order": "spins opposed in 3/4 of the Cu–Mn pairs at 3.59 Å and none of the Cu–Cu pairs at 4.92 Å", "energy_meV_per_magnetic_atom": -44}, {"order": "the ground state's order (spins opposed in 5/6 of the Cu–Mn pairs at 3.59 Å and 1/3 of the Cu–Cu pairs at 4.92 Å)", "energy_meV_per_magnetic_atom": -43}, {"order": "parallel spins", "energy_meV_per_magnetic_atom": 0}]}, "structure": {"cell": {"a": 4.905, "c": 13.254}, "sites": [["Cu", "3a", 0, 0, 0], ["Mn", "3b", 0, 0, 0.5], ["F", "18f", 0.0174, 0.3787, 0.2462]], "relaxed_in": "r²SCAN+U (U = 1.7 eV on Mn)", "starting_structure": "a calculated one from the Alexandria database"}, "ground_state": {"method": "r²SCAN+U", "program": "dft", "energy_above_hull_meV_per_atom": 0}, "notes_on_the_results": {"notes": ["By their coarse meshes of k-points, the list's energies can be several meV off.", "The magnetic order is undecided, since the lowest states are too close to rank with confidence. One of them has a net moment of 2.0 μB per formula unit, and the values are for another. Spins are opposed in 5/6 of the Cu–Mn pairs at 3.59 Å and in 1/3 of the Cu–Cu pairs at 4.90 Å. The spins form (102) layers 1.2 Å apart, two up and two down. The pairs that F bridges at over 140° are Cu–F–Mn at 3.59 Å (141°), 5/6 opposed.", "This is the lowest state found from 22 collinear starts. The list's distances and energies, per Cu or Mn atom, are from rougher runs with fewer k-points, on the structure to which parallel spins first relaxed. With the two compared states relaxed and with the full k-points, this state lies 9.2 meV per Cu or Mn atom below parallel spins. The order that is lowest in the list ends 0.5 meV per Cu or Mn atom above this one. The list leaves out further states, from −38 up.", "The starting structure's symmetry leaves electrons in a partly filled degenerate level, which this order's lower symmetry splits. Parallel spins weren't found with the same distortion, so the small difference between the two may hold more than a coupling of the spins.", "In its magnetic order, a distortion strains the crystal by up to 2.5% and shifts atoms by up to 0.06 Å, which is averaged out in the structure that is given. Before that averaging, Cu has 6 F (2 at 1.89, 2 at 2.03 and 2 at 2.05 Å); Mn has 6 F (4 at 1.81 and 2 at 1.84 Å).", "The list is from before parallel spins gained 88 meV per Cu or Mn atom, so its differences hold much of that gain, and aren't couplings of the spins.", "A run that starts from free atoms' orbitals, with high parallel spins, ends instead in a metal. That lies 8 meV per atom above the lowest state that a search of the orbitals finds, with both on a starting guess that a learned potential had relaxed and DFT hadn't.", "The crystal has moments on Cu, which has no U, and in our tests on such compounds the gap in r²SCAN+U was typically a third of HSE06's."]}}